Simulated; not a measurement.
{"formula": "LiGeSbTe3", "space_group": "P3m1", "property": "relaxed structure and formation energy", "method": {"name": "r²SCAN+rVV10", "program": "dft", "known_error": "On compounds with a large volume per atom in our tests, it missed measured formation enthalpies by 0.06 eV per atom and volumes by 1.7% on average. Its competing phases and elements may have used any of our builds. Put on one zero, their energies agreed within 0.13 meV per atom in nine of ten, but about one magnetic run in fifty ended in another state."}, "notes": ["A learned potential took the relaxation's first steps, and DFT finished it. No distortion of lower symmetry was looked for, except any that an order of spins or orbitals brings, so the crystal may be unstable against one.", "The values with spin–orbit coupling rest on a further run, with no atom moved. All the others leave it out.", "The hull is built from a list of measured and predicted phases of these elements, in the same method. Most of those were relaxed by a learned potential and then loosely by DFT, which in a few left the potential's cell as it was.", "A label such as Te1 counts that element's sites, in the structure's order.", "Our list of phases has no other structure of this formula, so none was compared.", "The relaxed crystal is itself among the listed phases, one from the Materials Project.", "Without spin–orbit coupling, a narrow gap in r²SCAN+rVV10 of a compound of Sb, Te, Hg or Tl can be too wide as well as too narrow.", "With spin–orbit coupling a gap in r²SCAN+rVV10 is usually too narrow, so it needn't be nearer the real one than the gap without."], "values": {"formation_energy_eV_per_atom": -0.338, "energy_above_hull_meV_per_atom": 34, "cohesive_energy_eV_per_atom": 3.0, "band_gap_eV": 0.85, "gap_is_direct": false, "least_direct_gap_eV": 0.97, "density_g_per_cm3": 5.85, "volume_Å3_per_atom": 27.65, "magnetic_order": "none", "formation_energy_with_spin_orbit_eV_per_atom": -0.33, "band_gap_with_spin_orbit_eV": 0.49, "least_direct_gap_with_spin_orbit_eV": 0.54, "dimensions_of_bonding": 3, "is_polar": true, "nearest_neighbours_Å": {"Ge–Te": 2.88, "Li–Te": 2.96, "Sb–Te": 3.05}, "neighbours": {"Li": "6 Te (3 at 2.96 and 3 at 3.05 Å) [LiTe₆ octahedron]", "Ge": "6 Te (3 at 2.88 and 3 at 3.13 Å) [GeTe₆ octahedron, angles 85 to 95°]", "Sb": "6 Te (3 at 3.05 and 3 at 3.08 Å) [SbTe₆ octahedron]", "Te1": "3 Sb at 3.05 Å and 3 Ge at 3.13 Å", "Te2": "3 Li at 2.96 Å and 3 Sb at 3.08 Å", "Te3": "3 Ge at 2.88 Å and 3 Li at 3.05 Å"}, "lowest_mixture_of_other_formulas": [{"formula": "GeSbTe3", "space_group": "R-3", "share_of_atoms": 0.521, "formation_energy_eV_per_atom": -0.108, "structure_is_by_analogy": true}, {"formula": "Li2Te", "space_group": "Fm-3m", "share_of_atoms": 0.25, "formation_energy_eV_per_atom": -1.178, "structure_is_from": "the Materials Project"}, {"formula": "GeSb6Te10", "space_group": "R-3m", "share_of_atoms": 0.177, "formation_energy_eV_per_atom": -0.123, "structure_is_by_analogy": true}, {"formula": "Ge", "share_of_atoms": 0.052}], "energy_above_that_mixture_meV_per_atom": 34}, "structure": {"cell": {"a": 4.252, "c": 10.596}, "sites": [["Li", "1a", 0, 0, 0], ["Ge", "1b", "1/3", "2/3", 0.3136], ["Sb", "1c", "2/3", "1/3", 0.6677], ["Te", "1a", 0, 0, 0.4973], ["Te", "1b", "1/3", "2/3", 0.8433], ["Te", "1c", "2/3", "1/3", 0.1713]], "relaxed_in": "r²SCAN+rVV10", "before_relaxation": {"source": "a calculated one from the Materials Project", "space_group": "P3m1", "cell": {"a": 4.291, "c": 10.699}, "sites": [["Li", "1a", 0, 0, 0], ["Ge", "1b", "1/3", "2/3", 0.3133], ["Sb", "1c", "2/3", "1/3", 0.664], ["Te", "1a", 0, 0, 0.4941], ["Te", "1b", "1/3", "2/3", 0.8395], ["Te", "1c", "2/3", "1/3", 0.1695]]}}, "notes_on_the_results": {"notes": ["Through its 6 Te, Li shares edges with 6 Li, 3 Ge and 3 Sb, and corners with 3 Ge and 3 Sb. Through its 6 Te, Ge shares edges with 3 Li, 6 Ge and 3 Sb, and corners with 3 Li and 3 Sb. Through its 6 Te, Sb shares edges with 3 Li, 3 Ge and 6 Sb, and corners with 3 Li and 3 Ge.", "The formation energy is relative to bcc Li, diamond Ge, rhombohedral Sb and trigonal Te.", "No moments survive from a start with parallel spins.", "The band gap is indirect, from a point near k = (0.15, 0, 0.33) to a point near k = (0.07, 0, 0.38). At their nearest, the two edges' k-points lie 0.15 Å⁻¹ apart. The least direct gap lies at a point near k = (0.04, 0, 0.07). Here k is in the reciprocal axes of the conventional cell."]}, "run_times": {"relaxation_and_ground_state": ["The learned potential PET-MAD, first guess at the structure, which DFT may not use (6 atoms): 15 s on 4 vCPUs (AMD EPYC).", "r²SCAN+rVV10 single point, 2 runs (6 atoms): 6 s (72 k-points) and 10 s (81 k-points, spin-polarised) on 4 vCPUs (AMD EPYC 9R45).", "r²SCAN+rVV10 relaxation, 2 runs (6 atoms): 15 s (144 k-points, 7 steps) and 17 s (243 k-points, 6 steps) on 4 vCPUs (Intel Xeon 6975P-C).", "r²SCAN+rVV10 single point with band energies, 6 runs (6 atoms, 144 k-points): from 6 s (bands at 21 k-points) to 14 s (bands at 51 k-points) on 4 vCPUs (Intel Xeon 6975P-C), summing to 64 s.", "r²SCAN+rVV10+SOC single point with band energies (6 atoms, 72 k-points, bands at 12 k-points): 17 s on 4 vCPUs (Intel Xeon 6975P-C).", "r²SCAN+rVV10+SOC single point with band energies (6 atoms, 72 k-points, with a search for the band edges over many further k-points): 14 s on 16 vCPUs (AMD EPYC).", "Together these used 13 vCPU-minutes."]}}